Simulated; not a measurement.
{"formula": "RbAuTe", "space_group": "Pmma", "property": "relaxed structure and formation energy", "method": {"name": "r²SCAN+rVV10", "program": "our DFT code", "known_error": "On compounds with a large volume per atom in our tests, it missed measured formation enthalpies by 0.06 eV per atom and volumes by 1.7% on average. Its competing phases and elements may have used one too. Put on one zero, their energies agreed within 0.13 meV per atom in nine of ten, but about one magnetic run in fifty ended in another state."}, "notes": ["A learned potential took the relaxation's first steps, and DFT finished it. No distortion of lower symmetry was looked for, except any that an order of spins or orbitals brings, so the crystal may be unstable against one.", "The values with spin–orbit coupling rest on a further run, with no atom moved. All the others leave it out. In our tests on six compounds, our DFT code and VASP differed by 0.01 eV per atom on average in the coupling's effect on the formation energy.", "The hull is built from a list of measured and predicted phases of these elements, in the same method. Most of those were relaxed by a learned potential and then loosely by DFT, which in a few left the potential's cell as it was.", "In our tests the cohesive energies of 22 transition metals missed by 0.4 eV per atom on average, and a compound carries its elements' errors in proportion.", "The formation energy is relative to bcc Rb, fcc Au and trigonal Te.", "Without spin–orbit coupling, a narrow gap in r²SCAN+rVV10 of a compound of Sb, Te, Hg or Tl can be too wide as well as too narrow.", "With spin–orbit coupling a gap in r²SCAN+rVV10 is usually too narrow, so it needn't be nearer the real one than the gap without."], "values": {"formation_energy_eV_per_atom": -0.741, "energy_above_hull_meV_per_atom": 0, "cohesive_energy_eV_per_atom": 3.12, "band_gap_eV": 1.17, "gap_is_direct": true, "least_direct_gap_eV": 1.17, "density_g_per_cm3": 6.41, "volume_Å3_per_atom": 35.42, "magnetic_order": "none", "formation_energy_with_spin_orbit_eV_per_atom": -0.725, "band_gap_with_spin_orbit_eV": 1.03, "least_direct_gap_with_spin_orbit_eV": 1.03, "dimensions_of_bonding": 3, "is_polar": false, "nearest_neighbours_Å": {"Au–Te": 2.62, "Rb–Au": 3.59}, "neighbours": {"Rb": "4 Au at 3.59 Å, 6 Te (4 at 3.85 and 2 at 3.88 Å) and 2 Rb at 4.20 Å", "Au": "2 Te at 2.62 Å (180° apart), 2 Au at 2.91 Å and 4 Rb at 3.59 Å", "Te": "2 Au at 2.62 Å (67° apart) and 6 Rb (4 at 3.85 and 2 at 3.88 Å)"}, "lowest_mixture_of_other_formulas": [{"formula": "Rb3AuTe2", "space_group": "R-3c", "share_of_atoms": 0.5, "formation_energy_eV_per_atom": -0.981, "structure_is_from": "Alexandria"}, {"formula": "RbAuTe2", "space_group": "P4/mbm", "share_of_atoms": 0.333, "formation_energy_eV_per_atom": -0.597, "structure_is_from": "Alexandria"}, {"formula": "Au", "share_of_atoms": 0.167}], "energy_above_that_mixture_meV_per_atom": -52}, "measured": ["Measured at an unlisted temperature: a = 5.936 Å, b = 5.078 Å and c = 7.205 Å (Bronger and Kathage, Journal of Alloys and Compounds, 1992; COD 1510283). The relaxed volume is 2.1% smaller. In the measured cell, the relaxed fractional coordinates put every atom within 0.04 Å of its measured place.", "Measured: volume 36.20 Å³/atom (diffraction)."], "structure": {"cell": {"a": 5.821, "b": 5.03, "c": 7.258}, "sites": [["Rb", "2e", 0.25, 0, 0.2913], ["Au", "2b", 0, 0.5, 0], ["Te", "2f", 0.25, 0.5, 0.6991]], "relaxed_in": "r²SCAN+rVV10", "before_relaxation": {"source": "a measured one from the Crystallography Open Database", "space_group": "Pmma", "cell": {"a": 5.936, "b": 5.078, "c": 7.205}, "sites": [["Rb", "2e", 0.25, 0, 0.2927], ["Au", "2b", 0, 0.5, 0], ["Te", "2f", 0.25, 0.5, 0.7035]]}}, "notes_on_the_results": {"notes": ["Another structure of this formula, a measured one (COD 1510282) in space group P6_3/mmc, lies 4 meV per atom above the crystal, which counts as a tie, and its volume is about 7% smaller.", "The relaxed crystal is itself among the listed phases, one from the Materials Project, and the Materials Project or the COD lists a sample in its space group.", "No moments survive from a start with parallel spins.", "The band gap is direct, at Γ."]}, "run_times": {"relaxation_and_ground_state": ["Our DFT code, r²SCAN+rVV10 single point, 2 runs (6 atoms): 3 s (36 k-points) and 8 s (48 k-points, spin-polarised) on 4 vCPUs.", "Our DFT code, r²SCAN+rVV10 relaxation, 2 runs (6 atoms): 9 s (48 k-points, 7 steps) and 15 s (180 k-points, 6 steps) on 4 vCPUs.", "Our DFT code, r²SCAN+rVV10 single point with band energies, 2 runs (6 atoms, 48 k-points): 8 s (bands at 72 k-points) and 10 s (bands at 8 k-points) on 4 vCPUs.", "Our DFT code, r²SCAN+rVV10+SOC single point with band energies (6 atoms, 36 k-points, bands at 13 k-points): 5 s on 16 vCPUs (AMD EPYC).", "Our DFT code, r²SCAN+rVV10+SOC single point with band energies (6 atoms, 36 k-points, with a search for the band edges over many further k-points): 3 s on one H100 GPU.", "Together these used 4.9 vCPU-minutes and 3 s of an H100."]}}